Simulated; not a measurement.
{"series": "Ions by the loss of H from NHFₙ, in the gas", "what_changes": "the number of F ligands, n", "about": "These values are gathered from the members' own records, and the series may have further members that aren't given here. A pair of members is compared in the methods that have both. The methods disagree on it if two put it in opposite orders, each by more than any stated margin, and it's otherwise too close to tell if one is within that margin. Signs are counted likewise. A percentage is null where the mean size is within the margin. Agreement between methods doesn't show that they're right.", "quantities": [{"quantity": "the threshold at 0 K of dissociative attachment, with the electron on what is lost, in eV", "methods_and_checks": ["A threshold is the least energy that an electron has to bring for the parts at rest, with no barrier or resonance calculated, and a negative one means that the step gives out energy. Single points in PySCF, in a triple-zeta basis with diffuse functions (quadruple zeta for CCSD(T)), on ωB97X-D3(BJ) structures, with a shared spin–orbit shift and, unless the value is vertical, zero-point energy. A member may never have been made. Each ion has the lowest form that any start reached. Other isomers weren't searched for, and may lie lower. Thresholds of attachment aren't checked against measurements."], "members": [{"member": "e⁻ + NH → N + H⁻", "ωB97M-V": 2.69, "PBE0-D3(BJ)": 2.89, "r²SCAN-D4": 2.75, "B2GP-PLYP-D3(BJ)": 2.84, "CCSD(T)": 2.61}, {"member": "e⁻ + NHF → NF + H⁻", "ωB97M-V": 2.42, "PBE0-D3(BJ)": 2.5, "r²SCAN-D4": 2.38, "B2GP-PLYP-D3(BJ)": 2.56, "CCSD(T)": 2.43}, {"member": "e⁻ + NHF2 → NF2 + H⁻", "ωB97M-V": 2.33, "PBE0-D3(BJ)": 2.33, "r²SCAN-D4": 2.17, "B2GP-PLYP-D3(BJ)": 2.49, "CCSD(T)": 2.4}], "agreement": {"margin": 0.05, "all methods": {"on_each_member's_sign": {"agree": 3, "disagree": 0}, "on_each_pair's_order": {"agree": 2, "disagree": 0, "too_close_to_tell": 1}}, "PBE0-D3(BJ) against ωB97M-V": {"on_each_member's_sign": {"agree": 3, "disagree": 0}, "on_each_pair's_order": {"agree": 3, "disagree": 0}, "mean_difference": 0.0933, "mean_absolute_difference_as_percent_of_the_mean_size": 3.8, "mean_absolute_difference_in_changes_between_members_as_percent_of_their_mean_size": 55.6}, "r²SCAN-D4 against ωB97M-V": {"on_each_member's_sign": {"agree": 3, "disagree": 0}, "on_each_pair's_order": {"agree": 3, "disagree": 0}, "mean_difference": -0.0467, "mean_absolute_difference_as_percent_of_the_mean_size": 3.5, "mean_absolute_difference_in_changes_between_members_as_percent_of_their_mean_size": 61.1}, "B2GP-PLYP-D3(BJ) against ωB97M-V": {"on_each_member's_sign": {"agree": 3, "disagree": 0}, "on_each_pair's_order": {"agree": 3, "disagree": 0}, "mean_difference": 0.15, "mean_absolute_difference_as_percent_of_the_mean_size": 6.0, "mean_absolute_difference_in_changes_between_members_as_percent_of_their_mean_size": 5.6}, "CCSD(T) against ωB97M-V": {"on_each_member's_sign": {"agree": 3, "disagree": 0}, "on_each_pair's_order": {"agree": 2, "disagree": 0, "too_close_to_tell": 1}, "mean_difference": 0.0, "mean_absolute_difference_as_percent_of_the_mean_size": 2.2, "mean_absolute_difference_in_changes_between_members_as_percent_of_their_mean_size": 41.7}}}, {"quantity": "the threshold at 0 K of dissociative ionisation, in eV", "methods_and_checks": ["A threshold is the least energy that an electron has to bring for the parts at rest, with no barrier or resonance calculated, and a negative one means that the step gives out energy. Single points in PySCF, in a triple-zeta basis with diffuse functions (quadruple zeta for CCSD(T)), on ωB97X-D3(BJ) structures, with a shared spin–orbit shift and, unless the value is vertical, zero-point energy. A member may never have been made. Each ion has the lowest form that any start reached. Other isomers weren't searched for, and may lie lower. The check that follows covers only the members that are marked as within it. On 16 measured thresholds of dissociative ionisation (of halomethanes, three hydrides and three carbonyls), ωB97M-V is off by a mean of 0.25 eV (2.1%), which passes the limit of 3% that was set beforehand, as do its trends."], "members": [{"member": "e⁻ + NH → N⁺ + H + 2 e⁻", "ωB97M-V": 17.98, "PBE0-D3(BJ)": 18.16, "r²SCAN-D4": 18.22, "B2GP-PLYP-D3(BJ)": 17.85, "CCSD(T)": 17.83}, {"member": "e⁻ + NHF → NF⁺ + H + 2 e⁻", "ωB97M-V": 15.37, "PBE0-D3(BJ)": 15.46, "r²SCAN-D4": 15.52, "B2GP-PLYP-D3(BJ)": 15.37, "CCSD(T)": 15.35}, {"member": "e⁻ + NHF2 → NF2⁺ + H + 2 e⁻", "ωB97M-V": 14.62, "PBE0-D3(BJ)": 14.62, "r²SCAN-D4": 14.55, "B2GP-PLYP-D3(BJ)": 14.68, "CCSD(T)": 14.69}], "agreement": {"margin": 0.05, "all methods": {"on_each_member's_sign": {"agree": 3, "disagree": 0}, "on_each_pair's_order": {"agree": 3, "disagree": 0}}, "PBE0-D3(BJ) against ωB97M-V": {"on_each_member's_sign": {"agree": 3, "disagree": 0}, "on_each_pair's_order": {"agree": 3, "disagree": 0}, "mean_difference": 0.09, "mean_absolute_difference_as_percent_of_the_mean_size": 0.6, "mean_absolute_difference_in_changes_between_members_as_percent_of_their_mean_size": 5.4}, "r²SCAN-D4 against ωB97M-V": {"on_each_member's_sign": {"agree": 3, "disagree": 0}, "on_each_pair's_order": {"agree": 3, "disagree": 0}, "mean_difference": 0.107, "mean_absolute_difference_as_percent_of_the_mean_size": 1.0, "mean_absolute_difference_in_changes_between_members_as_percent_of_their_mean_size": 9.2}, "B2GP-PLYP-D3(BJ) against ωB97M-V": {"on_each_member's_sign": {"agree": 3, "disagree": 0}, "on_each_pair's_order": {"agree": 3, "disagree": 0}, "mean_difference": -0.0233, "mean_absolute_difference_as_percent_of_the_mean_size": 0.4, "mean_absolute_difference_in_changes_between_members_as_percent_of_their_mean_size": 5.7}, "CCSD(T) against ωB97M-V": {"on_each_member's_sign": {"agree": 3, "disagree": 0}, "on_each_pair's_order": {"agree": 3, "disagree": 0}, "mean_difference": -0.0333, "mean_absolute_difference_as_percent_of_the_mean_size": 0.5, "mean_absolute_difference_in_changes_between_members_as_percent_of_their_mean_size": 6.5}}}, {"quantity": "the threshold at 0 K of dissociative attachment, with the electron on what remains, in eV", "methods_and_checks": ["A threshold is the least energy that an electron has to bring for the parts at rest, with no barrier or resonance calculated, and a negative one means that the step gives out energy. Single points in PySCF, in a triple-zeta basis with diffuse functions (quadruple zeta for CCSD(T)), on ωB97X-D3(BJ) structures, with a shared spin–orbit shift and, unless the value is vertical, zero-point energy. A member may never have been made. Each ion has the lowest form that any start reached. Other isomers weren't searched for, and may lie lower. Thresholds of attachment aren't checked against measurements."], "members": [{"member": "e⁻ + NHF → NF⁻ + H", "ωB97M-V": 2.93, "PBE0-D3(BJ)": 2.99, "r²SCAN-D4": 2.97, "B2GP-PLYP-D3(BJ)": 2.91, "CCSD(T)": 2.95}, {"member": "e⁻ + NHF2 → NF2⁻ + H", "ωB97M-V": 2.0, "PBE0-D3(BJ)": 2.09, "r²SCAN-D4": 2.03, "B2GP-PLYP-D3(BJ)": 1.96, "CCSD(T)": 2.04}], "agreement": {"margin": 0.05, "all methods": {"on_each_member's_sign": {"agree": 2, "disagree": 0}, "on_each_pair's_order": {"agree": 1, "disagree": 0}}, "PBE0-D3(BJ) against ωB97M-V": {"on_each_member's_sign": {"agree": 2, "disagree": 0}, "on_each_pair's_order": {"agree": 1, "disagree": 0}, "mean_difference": 0.075, "mean_absolute_difference_as_percent_of_the_mean_size": 3.0, "mean_absolute_difference_in_changes_between_members_as_percent_of_their_mean_size": 3.2}, "r²SCAN-D4 against ωB97M-V": {"on_each_member's_sign": {"agree": 2, "disagree": 0}, "on_each_pair's_order": {"agree": 1, "disagree": 0}, "mean_difference": 0.035, "mean_absolute_difference_as_percent_of_the_mean_size": 1.4, "mean_absolute_difference_in_changes_between_members_as_percent_of_their_mean_size": 1.1}, "B2GP-PLYP-D3(BJ) against ωB97M-V": {"on_each_member's_sign": {"agree": 2, "disagree": 0}, "on_each_pair's_order": {"agree": 1, "disagree": 0}, "mean_difference": -0.03, "mean_absolute_difference_as_percent_of_the_mean_size": 1.2, "mean_absolute_difference_in_changes_between_members_as_percent_of_their_mean_size": 2.2}, "CCSD(T) against ωB97M-V": {"on_each_member's_sign": {"agree": 2, "disagree": 0}, "on_each_pair's_order": {"agree": 1, "disagree": 0}, "mean_difference": 0.03, "mean_absolute_difference_as_percent_of_the_mean_size": 1.2, "mean_absolute_difference_in_changes_between_members_as_percent_of_their_mean_size": 2.2}}}]}